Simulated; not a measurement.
{"formula": "EuC6", "space_group": "P6_3/mmc", "property": "orbital make-up of the electronic states", "method": {"name": "r²SCAN, with Löwdin's projections of the states", "program": "our DFT code", "known_error": "In our tests on 61 crystals, our DFT code and VASP agreed within 0.05 eV on a centre and 1 point on a share nine times in ten, but another choice of orbitals often changes a share by 10 to 60% of itself, and typically moves a centre by 0.1 eV, or by 0.3 for an early metal's d and 0.7 for a metal's p."}, "notes": ["Our DFT code projects the states on free atoms' orbitals, made orthogonal by Löwdin's method, and our own script averages over energy, so counts and shares are approximate.", "A shell's centre is the mean energy of the middle 80% of its filled states, over all its element's atoms, and its marks are the means around their 10% and 90% points. Its count includes its share of the bonds, so a formally empty shell has one too.", "Energies are from the Fermi level, and states are counted down to −12 eV, or −17 for Eu 5d and C 2p. A shell may have gaps between its marks, so its centre is a mean and needn't be a level. Weight in a distant band can pull a mark far out, and the centre too.", "Densities of states are of both spins, and are converged to about 5%, except beside narrow peaks and in dips. Those at the Fermi level are averaged over about 0.1 eV, so beside a steep edge they take in its tail.", "The rest of the states lies in shells that aren't named, such as most elements' outer s, or in no orbital, as between the atoms. Most metals' empty p shells aren't projected on, so their neighbours' counts and shares take in part of that weight.", "The d shell of Eu is wide enough to take in part of the neighbours' states, so its weight in the filled states and at the Fermi level can be too high.", "These states are calculated without spin–orbit coupling, which would split Eu 4f.", "The remaining notes are on the crystal's structure and ground state.", "r²SCAN puts Eu's filled 4f levels too high, which narrows the gap of a compound of divalent Eu or closes it, and its volume can be 5% too small.", "r²SCAN can choose the wrong magnetic order in a metal."], "structure": {"cell": {"a": 4.316, "c": 9.551}, "sites": [["Eu", "2c", "1/3", "2/3", 0.25], ["C", "12i", 0.3335, 0, 0]], "relaxed_in": "r²SCAN", "starting_structure": "a calculated one from the Materials Project"}, "values": {"filled_shells": {"Eu 5d": {"electrons_per_atom": 1.2, "centre_eV": -2.68, "lower_mark_eV": -8.7, "upper_mark_eV": -0.3}, "Eu 4f": {"electrons_per_atom": 6.9, "centre_eV": -0.84, "lower_mark_eV": -1.0, "upper_mark_eV": -0.6}, "C 2p": {"electrons_per_atom": 2.9, "centre_eV": -8.01, "lower_mark_eV": -13.5, "upper_mark_eV": -3.4}}, "states_at_the_fermi_level_per_eV_per_atom": 0.24, "mean_states_per_eV_per_atom_in_ranges_from_the_fermi_level": {"−1.5 to 0 eV": 0.82, "−0.3 to 0 eV": 0.25, "0 to 0.3 eV": 0.24, "0 to 1.5 eV": 0.22}, "shares_at_the_fermi_level_percent": {"C 2p": 43, "Eu 5d": 26, "Eu 4f": 19, "the rest": 12}, "states_at_the_fermi_level_per_eV_per_atom_of_its_element": {"Eu 5d": 0.44, "Eu 4f": 0.31, "C 2p": 0.12}}, "ground_state": {"method": "r²SCAN", "program": "our DFT code", "energy_above_hull_meV_per_atom": 0, "magnetic_order": "antiferromagnetic"}, "notes_on_the_results": {"notes": ["Within 1.5 eV of the Fermi level the density of states, per eV and atom and averaged over about 0.1 eV, is highest (3.75) at −0.85 eV. It stays above half of that from −0.97 to −0.73 eV. Within 1.5 eV of the Fermi level it is lowest (0.19) at the lower end of that range."]}, "run_times": {"this_property": ["Our DFT code, r²SCAN single point with density of states (28 atoms, 300 k-points, 1,296-point k-mesh for the density of states, spin-polarised): 62 s on 16 vCPUs (AMD EPYC)."]}}